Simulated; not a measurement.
{"formula": "ZnVCl4", "space_group": "P2/m", "property": "refractive index and optical absorption", "method": {"name": "r²SCAN+U+rVV10 by independent particles, moved to HSE06's gap, without excitons, local fields, phonons or spin–orbit coupling", "program": "dft", "known_error": "We have no test on magnets, and in our tests on 54 other crystals with direct gaps over 1.2 eV, it missed the refractive index measured below the gap by 3% on average."}, "notes": ["In a magnet one shift for all transitions is crude, and those within an ion's own shell, which colour many such crystals, are missing. Local fields would lower the index and the absorption most for light polarised perpendicular to its layers. In our tests on four layered semiconductors, that index less the one within the layers was 0.2 to 0.6 too high, so a large birefringence may be half the real one, and a small one many times too small or of the wrong sign.", "The onsets share the error of HSE06's gap. In our tests on 44 magnetic insulators of 3d metals, HSE06 missed the measured gap, mostly an edge of absorption, by 0.7 eV on average, and was usually too wide.", "The remaining notes are on the crystal's structure and ground state.", "In our tests on five chlorides and bromides, the gap in r²SCAN with a U was up to 1.5 eV too narrow.", "r²SCAN+U+rVV10 can choose the wrong magnetic order, or give one to a crystal that really has none."], "values": {"refractive_index_at_long_wavelengths": 1.89, "electronic_permittivity": 3.58, "refractive_index_at_589_nm": 1.93, "refractive_index_at_589_nm_by_polarisation": {"along c": 1.87, "along b": 1.95, "along a": 1.96}, "birefringence_at_long_wavelengths": 0.08, "birefringence_at_589_nm": 0.092, "abbe_number": 35, "onset_of_direct_absorption_at_1_per_μm_eV": 4.22, "onset_above_band_gap_eV": 0.35, "onset_of_direct_absorption_at_10_per_μm_eV": 4.66, "direct_absorption_at_589_nm_per_μm": 0, "efficiency_of_an_ideal_solar_cell_0.5_μm_thick_by_direct_absorption_percent": 0.0}, "structure": {"cell": {"a": 6.224, "b": 3.547, "c": 5.78, "beta": 90.48}, "sites": [["Zn", "1a", 0, 0, 0], ["V", "1e", 0.5, 0.5, 0], ["Cl", "2m", 0.3297, 0, 0.2382], ["Cl", "2n", 0.1638, 0.5, 0.7651]], "relaxed_in": "r²SCAN+U+rVV10 (U = 1 eV on V)", "starting_structure": "a calculated one from the Alexandria database"}, "ground_state": {"method": "r²SCAN+U+rVV10", "program": "dft", "energy_above_hull_meV_per_atom": 6, "magnetic_order": "antiferromagnetic"}, "notes_on_the_results": {"notes": ["Every transition is moved up by 0.82 eV, which makes the least direct gap 3.91 eV, as in HSE06. The band gap in HSE06 is 3.86 eV, and without phonons nothing is absorbed between the two.", "The transition across r²SCAN+U+rVV10's least direct gap is forbidden or nearly so: its Kane energy 2|p|²/m is under 0.01 eV. The first transition at that point whose mean Kane energy is 1 eV or more lies 2.15 eV higher.", "Direct absorption that is under 1 per μm, but can still matter in a thick piece, begins at the least direct gap of 3.91 eV.", "Some polarisation reaches 1 per μm at 4.14 eV, and at 4.34 eV all of them do, a spread of 0.20 eV. The first polarisation lies at 3° from a and the last nearly perpendicular to the ab plane, 86° apart.", "Up to 11 eV, the mean ε₂, smoothed by 0.1 eV, has peaks of 0.84 at 4.7 eV, 0.72 at 5.6 eV, 5.0 at 7.9 eV and 6.0 at 9.5 eV."]}, "run_times": {"this_property": ["HSE06 single point with band energies (12 atoms, 3×3×3 k-mesh, bands at 9 k-points, spin-polarised): 41 s on 16 vCPUs (Intel Xeon).", "r²SCAN+U+rVV10 single point with independent-particle optics (12 atoms, 144 k-points, 36-point k-mesh for the optics, 112 bands, k·p interpolation between the k-points, spin-polarised): 59 s on 16 vCPUs (Intel Xeon).", "r²SCAN+U+rVV10 single point with independent-particle optics (12 atoms, 144 k-points, 1 k-point for the optics, 33 empty bands, spin-polarised): 35 s on 16 vCPUs (Intel Xeon).", "Together these used 36 vCPU-minutes."]}}